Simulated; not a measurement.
{"subject": "Segregation of Al to the coincidence interface of Ru(0001) with N-terminated wurtzite AlN(000-1)", "series": ["Guests at the coincidence interface of Ru(0001) with N-terminated wurtzite AlN(000-1), in which the guest changes", "Al at the interfaces of Ru (hcp), in which the other material or the faces that meet changes"], "method": "Plane-wave PAW r²SCAN, at a cutoff of 510 eV, with no spin–orbit coupling, zero-point energy or entropy. The periodic cell has 156 sites and one guest for every 0.76 nm² of the interface, 9.4 Å from its images. Its size is fixed, and its second interface, whose atoms are held, is 15.0 Å away across the Ru. The learned potential PET-MAD proposed forms at the interface from 19 starts. r²SCAN relaxed 4 of those forms, mostly the likeliest to be lowest. The perfect crystal, in a cell of 96 sites, was searched likewise. The starts had the guest both on sites and in holes, and an atom that it replaces goes to the perfect crystal. A guest beside a vacancy wasn't tried, and a large one may lie lower there. Nor was it tried on the sites of the AlN or inside that, where it may lie lower. Relaxations ran to 0.015 eV/Å, looser than the program's default, on 6 k-points with a Gaussian smearing of 0.25 eV. Each energy is a single point on 31 k-points, at a smearing of 0.15 eV, with a search for lower electronic states, extrapolated to no smearing. In those the program solves a few k-points and interpolates to the rest, which isn't its default, and the search's trials take a coarser mesh. The other cells' meshes are about as dense. The other methods are such single points on r²SCAN's lowest structures, scaled to their own volume of Ru: PBEsol (480 eV, lengths × 0.9954) and RPBE (480 eV, lengths × 1.0116). Neighbours are an element's atoms up to 1.25 times as far as its nearest. A segregation energy is a form's energy less that of the guest's lowest form in the perfect crystal, so a negative one means that the interface binds it. Whether the guest would dissolve or precipitate isn't tested.", "known_errors": "In our tests on 6 cases at interfaces, twice the area moved the lowest segregation energy by 0.04 eV on average (8% of the mean size, and at most 0.11 eV), and the change in the work of separation by 0.07 eV on average (8% of the mean size, and at most 0.18 eV). Harder searches on other potentials found a form over 0.05 eV lower, in the bulk or at the interface, in none of 20 random cases, and on the faces in 4 of 20. None of those tests had a compound wire or SiO2. ", "lab_check": "Too few measurements could be compared to pass or fail our segregation energies at interfaces. Against the only one, a loosely measured enthalpy at Al's interface with Al₂O₃, r²SCAN bound the guest too weakly, by 57% of the measured size.", "clean_interface": {"method": "r²SCAN", "surface_cells_of_wire_and_partner": [4, 3], "angle_between_their_shortest_lattice_vectors_deg": 30.0, "wire_strain_percent": 0, "partner_principal_strains_percent": [0.5, 0.5], "wire_thickness_A": 15.0, "partner_thickness_A": 10.3, "wire_atoms_in_a_full_layer": 12, "wire_atoms_added_at_the_interface": 0, "wires_outer_layers": [{"atoms": 12, "spacing_from_the_partners_first_layer_A": 2.09}], "pairs_across_the_interface": {"Ru-Al": {"shortest_A": 2.83, "within_3.2_A": {"pairs_per_nm2": 11.8, "mean_A": 2.83}}, "Ru-N": {"shortest_A": 2.2, "within_2.6_A": {"pairs_per_nm2": 11.8, "mean_A": 2.2}}}, "work_of_separation_J_m2": 3.52, "work_of_parting_one_layer_within_the_wire_J_m2": 5.36, "found_by": "learned potentials' searches over translations and the number of the wire's atoms, with the lowest forms relaxed in r²SCAN. The orientation and termination were chosen, and the interface was kept sharp."}, "in_the_perfect_crystal": [{"form": "in place of Ru", "r²SCAN": {"site_without_the_guest": {"neighbours": "12 Ru at a mean 2.67 Å", "Voronoi_volume_A3": 13.5}, "guest_to_neighbours_A": {"Ru": [2.67, 2.67, 2.67, 2.67, 2.67, 2.67, 2.72, 2.72, 2.72, 2.72, 2.72, 2.72]}, "guest_Voronoi_volume_A3": 13.8, "largest_move_of_the_host_A": 0.03, "guest_Bader_charge_e": 2.05}}], "at_the_interface": [{"form": "in place of Ru, 1.1 Å from the plane (the roomiest site)", "such_places_per_nm2": 3.95, "r²SCAN": {"site_without_the_guest": {"neighbours": "9 Ru at a mean 2.65 Å, 3 N at a mean 2.80 Å and 3 Al at a mean 3.23 Å", "Voronoi_volume_A3": 13.7}, "guest_to_neighbours_A": {"Ru": [2.5, 2.5, 2.5, 2.67, 2.68, 2.68, 2.86, 2.86, 2.86], "N": [2.74, 2.74, 2.75], "Al": [3.17, 3.17, 3.17]}, "guest_Voronoi_volume_A3": 13.7, "largest_move_of_the_host_A": 0.07, "guest_Bader_charge_e": 2.05}}, {"form": "in place of Ru, 1.0 Å from the plane", "such_places_per_nm2": 11.84, "r²SCAN": {"site_without_the_guest": {"neighbours": "1 N at a mean 2.20 Å, 9 Ru at a mean 2.67 Å and 3 Al at a mean 3.26 Å", "Voronoi_volume_A3": 13.3}, "guest_to_neighbours_A": {"N": [1.97], "Ru": [2.53, 2.68, 2.72, 2.72, 2.75, 2.75, 2.78, 2.89, 2.93]}, "guest_Voronoi_volume_A3": 13.6, "largest_move_of_the_host_A": 0.08, "guest_Bader_charge_e": 2.03}}, {"form": "in place of Ru, 3.1 Å from the plane (the tightest site)", "such_places_per_nm2": 11.84, "r²SCAN": {"site_without_the_guest": {"neighbours": "12 Ru at a mean 2.65 Å", "Voronoi_volume_A3": 13.2}, "guest_to_neighbours_A": {"Ru": [2.53, 2.54, 2.64, 2.66, 2.66, 2.67, 2.68, 2.69, 2.72, 2.73, 2.73, 2.74]}, "guest_Voronoi_volume_A3": 13.4, "largest_move_of_the_host_A": 0.07, "guest_Bader_charge_e": 2.15}}, {"form": "in place of Ru, 3.1 Å from the plane", "such_places_per_nm2": 3.95, "r²SCAN": {"site_without_the_guest": {"neighbours": "12 Ru at a mean 2.66 Å", "Voronoi_volume_A3": 13.3}, "guest_to_neighbours_A": {"Ru": [2.6, 2.61, 2.61, 2.67, 2.67, 2.67, 2.68, 2.68, 2.68, 2.72, 2.72, 2.73]}, "guest_Voronoi_volume_A3": 13.5, "largest_move_of_the_host_A": 0.05, "guest_Bader_charge_e": 2.13}}], "structure": {"about": "The lowest form at the interface, relaxed in r²SCAN, in Å, from the guest outwards. The interface is normal to z.", "cell": [[8.113, 4.684, 0.0], [-8.113, 4.684, 0.0], [0.0, 0.0, 25.293]], "atoms": "Al 0.00 0.00 0.00; Ru -2.50 0.00 -0.03; Ru 1.25 -2.16 -0.03; Ru 1.25 2.16 -0.03; Ru 1.37 0.76 -2.17; Ru -1.34 0.80 -2.17; Ru -0.03 -1.56 -2.17; N 0.90 1.57 2.06; N 0.90 -1.57 2.06; N -1.81 0.00 2.06; Ru -1.43 2.47 -0.04; Ru 2.86 0.00 -0.04; Ru -1.43 -2.48 -0.04; Al 1.80 0.00 2.61; Al -0.91 1.56 2.61; Al -0.90 -1.56 2.61; Ru 0.00 3.10 -2.09; Ru -2.69 -1.55 -2.09; Ru 2.69 -1.56 -2.08; N 3.58 0.00 2.04; N -1.79 3.11 2.04; N -1.80 -3.11 2.04; Ru 0.00 0.00 -4.24; Al 1.80 3.12 2.58; Al 1.80 -3.13 2.58; Al -3.61 0.00 2.58; Ru 2.67 3.11 -2.10; Ru -4.03 0.76 -2.10; Ru 1.36 -3.87 -2.10; Ru 4.07 0.81 -2.11; Ru -4.13 -2.21 -0.04; Ru -4.14 2.21 -0.04; N 1.80 0.00 4.51; N -0.90 1.56 4.51; N -0.90 -1.56 4.51; Ru 1.35 2.34 -4.24; Ru -2.70 -0.01 -4.24; Ru 1.36 -2.34 -4.24; Ru -1.35 2.36 -4.25; Ru 2.72 -0.01 -4.25; Ru -1.37 -2.36 -4.25; N -4.50 -1.57 2.03; N -4.51 1.58 2.03; Al 0.90 1.56 5.08; Al 0.90 -1.57 5.08; Al -1.81 0.00 5.08; Ru 5.41 0.00 -0.10; Ru -5.41 0.00 -0.09; Al 4.51 1.55 2.59; Al 4.51 -1.56 2.59; N 1.81 3.13 4.49; N 1.80 -3.13 4.49; N -3.62 0.00 4.49; Ru 5.37 -1.57 -2.11; Al 3.60 0.00 5.08; Al -1.81 3.12 5.08; Al -1.81 -3.12 5.08; Ru 0.01 4.68 -4.22; Ru -4.06 -2.33 -4.22; Ru -4.07 2.33 -4.22; N 4.51 1.56 4.50; N 4.51 -1.56 4.50; Ru 1.35 0.78 -6.38; Ru 0.00 -1.57 -6.38; Ru -1.36 0.78 -6.38; Ru -5.41 0.00 -4.22; Ru 5.41 0.00 -4.22; Al -4.51 -1.56 5.07; Al -4.51 1.56 5.07; Ru 0.00 3.12 -6.37; Ru 2.70 -1.56 -6.37; Ru -2.71 -1.56 -6.37; Ru 6.79 0.75 -2.11; N 0.90 1.56 6.98; N 0.90 -1.56 6.98; N -1.81 0.00 6.98; N -7.23 -0.01 2.03; Ru 4.06 0.78 -6.38; Ru -4.06 0.78 -6.38; Al 7.20 0.00 2.59; Al 1.80 0.00 7.56; Al -0.91 1.56 7.56; Al -0.91 -1.57 7.56; N 3.61 0.00 6.98; N -1.81 3.12 6.98; N -1.81 -3.13 6.98; Ru -7.96 -0.01 -0.04; Al 1.80 3.12 7.56; Al 1.80 -3.12 7.56; Al -3.61 0.00 7.56; N -4.51 1.56 6.98; N -4.51 -1.56 6.98; N 7.20 0.00 4.50; Ru 0.00 0.00 -8.50; Ru 5.40 -1.56 -6.38; Ru -5.41 -1.56 -6.38; Al -7.21 0.00 5.07; Al 4.50 1.56 7.56; Al 4.50 -1.57 7.56; Ru 2.69 0.00 -8.53; Ru -1.35 -2.34 -8.53; Ru -1.35 2.33 -8.53; Ru 1.36 2.35 -8.52; Ru 1.35 -2.35 -8.52; Ru -2.71 0.00 -8.52; Ru 6.76 0.77 -6.38; Ru -6.76 0.78 -6.38; N 1.81 0.00 9.46; N -0.91 1.57 9.46; N -0.91 -1.57 9.46; Ru 4.06 2.33 -8.52; Ru 4.06 -2.34 -8.52; N -7.21 0.00 6.98; Ru 5.41 0.00 -8.52; Ru -5.41 0.00 -8.52; N 1.80 3.11 9.46; N 1.80 -3.12 9.46; N -3.60 0.00 9.46; Al 0.89 1.54 10.08; Al 0.89 -1.55 10.08; Al -1.78 0.00 10.08; Al 7.21 0.00 7.56; N 4.50 1.57 9.46; N 4.50 -1.57 9.46; Al 3.62 0.00 10.08; Al -1.81 3.14 10.08; Al -1.82 -3.14 10.08; Ru 1.33 0.80 -10.64; Ru -1.36 0.76 -10.64; Ru 0.02 -1.56 -10.64; Ru 0.00 3.12 -10.63; Ru 2.70 -1.56 -10.63; Ru -2.71 -1.56 -10.63; Al -4.52 1.54 10.08; Al -4.52 -1.55 10.08; Ru 4.05 0.76 -10.64; Ru -1.37 -3.89 -10.64; Ru -2.68 3.13 -10.64; Ru -4.07 0.80 -10.64; Ru 8.10 0.00 -8.52; N 7.22 0.00 9.46; Ru -5.39 -1.56 -10.64; Al -7.19 0.00 10.08; Ru 0.00 0.00 12.55; Ru -6.77 0.76 -10.64; Ru 2.70 -0.01 12.58; Ru -1.34 2.34 12.58; Ru -1.36 -2.33 12.58; Ru 1.35 2.35 12.58; Ru 1.36 -2.35 12.58; Ru -2.71 -0.01 12.58; Ru -0.01 4.67 12.58; Ru 4.05 -2.33 12.58; Ru -4.05 -2.35 12.58; Ru 5.41 0.00 12.55; Ru -5.41 0.00 12.55"}, "run_times": ["relaxations with the learned potential PET-MAD, which propose the guest's sites, 2 runs (96 to 156 atoms): 134 to 148 s each on 16 vCPUs (AMD EPYC, Intel Xeon).", "r²SCAN relaxation, 9 runs (96 to 156 atoms): 80 to 682 s each on 8 vCPUs (AMD EPYC, Intel Xeon).", "r²SCAN single point, with a search for lower electronic states, in the DFT code, 2 runs (96 atoms): 644 to 664 s each on 8 vCPUs (AMD EPYC).", "PBEsol stresses of the perfect crystal, for its lattice, in the DFT code (2 atoms): 13 s on 16 vCPUs (AMD EPYC).", "PBEsol single point, with a search for lower electronic states, in the DFT code, 2 runs (96 atoms): 454 to 578 s each on 8 vCPUs (AMD EPYC, Intel Xeon).", "RPBE stresses of the perfect crystal, for its lattice, in the DFT code (2 atoms): 13 s on 16 vCPUs (AMD EPYC).", "RPBE single point, with a search for lower electronic states, in the DFT code, 2 runs (96 atoms): 588 to 755 s each on 8 vCPUs (AMD EPYC, Intel Xeon).", "r²SCAN single point, with a search for lower electronic states, in the DFT code, 4 runs (156 atoms): 674 to 1,861 s each on 16 vCPUs (AMD EPYC, Intel Xeon).", "r²SCAN single point, with a search for lower electronic states, in the DFT code, in which at least one calculation stopped for want of memory (156 atoms): 1,208 s on 16 vCPUs (AMD EPYC).", "r²SCAN single point, with a search for lower electronic states, in the DFT code (156 atoms): 729 s on 32 vCPUs (AMD EPYC).", "PBEsol single point, with a search for lower electronic states, in the DFT code, 2 runs (156 atoms): 506 to 589 s each on 16 vCPUs (AMD EPYC, Intel Xeon).", "RPBE single point, with a search for lower electronic states, in the DFT code, 2 runs (156 atoms): 441 to 1,494 s each on 16 vCPUs (AMD EPYC, Intel Xeon)."]}